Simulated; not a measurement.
{"formula": "LiCaNiF6", "space_group": "P-31c", "property": "orbital make-up of the electronic states", "method": {"name": "r²SCAN+U (U = 2.4 eV on Ni), with Löwdin's projections of the states", "program": "our DFT code", "known_error": "In our tests on eleven compounds of Cr to Ni, VASP's U, which acts on other orbitals than our DFT code's, gave the d states 1 to 9 points more of the valence edge, in one made the lowest empty state another band's, and moved the d states' centre up by up to 0.4 eV and the anion's p down by up to 0.6 in the five where those were compared, while another choice of orbitals often changes a share by 10 to 60% of itself."}, "notes": ["Our DFT code projects the states on free atoms' orbitals, made orthogonal by Löwdin's method, and our own script averages over energy, so counts and shares are approximate.", "A shell's centre is the mean energy of the middle 80% of its filled states, over all its element's atoms, and its marks are the means around their 10% and 90% points. Its count includes its share of the bonds, so a formally empty shell has one too.", "What a shell has below the lowest energy that is counted, as in the 2s bands of N, O and F, is left out, so its count can be short.", "Energies are from the valence-band top, and states are counted down to −12 eV. A shell may have gaps between its marks, so its centre is a mean and needn't be a level. Weight in a distant band can pull a mark far out, and the centre too.", "The U lowers the filled states of the shell that it acts on and raises the empty ones, so these figures depend on its size.", "The shares of the highest filled and the lowest empty state are means over any states that are degenerate with them. Those within 0.3 eV can differ, since a flatter band nearby can outweigh that state.", "The rest of the states lies in shells that aren't named, such as most elements' outer s, or in no orbital, as between the atoms. Most metals' empty p shells aren't projected on, so their neighbours' counts and shares take in part of that weight.", "The empty d shell of Ca is projected on for the shares, and not for the counts.", "The d shell of Ca is wide enough to take in part of the neighbours' states, so its weight in the filled states can be too high.", "The remaining notes are on the crystal's structure and ground state.", "In our tests on five chlorides and bromides, the gap in r²SCAN with a U was up to 1.5 eV too narrow. We have tested no fluoride, whose gap may be several eV too narrow.", "r²SCAN+U can choose the wrong magnetic order, or give one to a crystal that really has none."], "caution": "The crystal's structure or ground state is in some doubt; see the notes after the results.", "values": {"filled_shells": {"Ni 3d": {"electrons_per_atom": 7.6, "centre_eV": -4.11, "lower_mark_eV": -6.1, "upper_mark_eV": -0.7}, "F 2p": {"electrons_per_atom": 5.7, "centre_eV": -1.62, "lower_mark_eV": -3.5, "upper_mark_eV": -0.5}}, "shares_within_0.3_eV_of_the_valence_band_top_percent": {"F 2p": 78, "Ni 3d": 20, "Ca 3d": 1, "the rest": 1}, "shares_within_0.3_eV_of_the_conduction_band_bottom_percent": {"Ni 3d": 85, "F 2p": 14}, "shares_of_the_highest_filled_state_percent": {"F 2p": 79, "Ni 3d": 20, "the rest": 1}, "shares_of_the_lowest_empty_state_percent": {"Ni 3d": 88, "F 2p": 11, "the rest": 1}}, "structure": {"cell": {"a": 5.077, "c": 9.73}, "sites": [["Li", "2c", "1/3", "2/3", 0.25], ["Ca", "2b", 0, 0, 0], ["Ni", "2d", "2/3", "1/3", 0.25], ["F", "12i", 0.0159, 0.3648, 0.6408]], "relaxed_in": "r²SCAN+U (U = 2.4 eV on Ni)", "starting_structure": "a calculated one from the Materials Project"}, "ground_state": {"method": "r²SCAN+U", "program": "our DFT code", "energy_above_hull_meV_per_atom": 23, "magnetic_order": "antiferromagnetic", "kind_of_order_is_decided_in_this_method": false}, "notes_on_the_results": {"notes": ["The remaining notes are on the crystal's structure and ground state.", "Another structure of this formula, one from the Materials Project in space group Cc, which starts out like the crystal and relaxes to a lower minimum that is 2% smaller in volume, lies 10 meV per atom below the crystal.", "The magnetic order is undecided, since the lowest states are too close to rank with confidence.", "The gap depends on the order: in r²SCAN+U and on the same k-points, another state, with a net moment of 3.0 μB per formula unit, has a gap that is 0.05 eV narrower.", "The electrons with a U may settle in several states, and this is the lowest that a search found in this cell."]}, "run_times": {"this_property": ["Our DFT code, r²SCAN+U single point with density of states, 2 runs (18 atoms, 108 k-points, 1,014-point k-mesh for the density of states, spin-polarised): 48 to 52 s each on 16 vCPUs (AMD EPYC).", "Of these, the runs added for the analysis of the shells (methods run: r²SCAN+U) used 14 vCPU-minutes.", "Of these, the runs added for the analysis of the band edges (methods run: r²SCAN+U) used 13 vCPU-minutes.", "A calculation may also rest on runs that weren't added for it."]}}